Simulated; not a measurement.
{"formula": "Ba4PtN", "space_group": "C2/m", "property": "Bader charges", "method": {"name": "r²SCAN+rVV10, with Bader's analysis of the density", "program": "our DFT code", "known_error": "In our tests on over 100 crystals, our DFT code's and VASP's mean charges of an element differed by 0.01 e in the median, and by about 0.3 e at most, in perchlorates, where our DFT code's match a calculation with all the electrons."}, "notes": ["A Bader charge is not an oxidation state: in a salt it's usually smaller, and in an alloy it also counts how the atoms share the space.", "Our own script averages the atoms' charges, and gives any maximum of the density on a bond between two like atoms of a non-metal or metalloid to those atoms.", "Electrons between the atoms, as in an electride, count as an atom's unless the density has a maximum there.", "The values leave out spin–orbit coupling."], "values": {"mean_charges_e": {"Ba": 0.87, "Pt": -1.67, "N": -1.83}, "mean_basin_volumes_Å3": {"Ba": 44.0, "Pt": 41.5, "N": 21.2}}, "structure": {"cell": {"a": 15.132, "b": 4.256, "c": 7.494, "beta": 98.67}, "sites": [["Ba", "4i", 0.0997, 0, 0.3785], ["Ba", "4i", 0.3921, 0, 0.1772], ["Pt", "2a", 0, 0, 0], ["N", "2d", 0, 0.5, 0.5]], "relaxed_in": "r²SCAN+rVV10", "starting_structure": "a calculated one from the Alexandria database"}, "ground_state": {"method": "r²SCAN+rVV10", "program": "our DFT code", "energy_above_hull_meV_per_atom": 57, "magnetic_order": "none"}, "run_times": {"this_property": ["Our DFT code, r²SCAN+rVV10 single point with Bader charges (6 atoms, 432 k-points): 18 s on 16 vCPUs (Intel Xeon)."]}}